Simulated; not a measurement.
{"formula": "Ge3N4", "space_group": "Fd-3m", "property": "Seebeck coefficient against doping and temperature", "of": {"carriers": "holes"}, "method": {"name": "Boltzmann equation at a constant relaxation time, on HSE06's bands with spin–orbit coupling, as our own script fitted them to its levels and r²SCAN's", "program": "The DFT code and BoltzTraP2 26.3.1"}, "notes": ["BoltzTraP2 interpolated the bands from 208 k-points that symmetry leaves distinct, and misses further points near the edges by about 2 meV.", "Each mass is that of one parabolic band with as many holes and the same conductivity or Seebeck coefficient.", "While one sign of carrier conducts, the coefficient depends on how the relaxation time changes with energy, and not on its length. The second set of values has scattering in proportion to the density of states, which in doped crystals missed measurements by more, nearly always falling short, and sometimes had the wrong sign.", "Doping only moves the Fermi level in the static crystal's bands, which is crude at 10²¹ per cm³. Phonon drag and polarons are left out, and whether the crystal can be so doped or so heated isn't calculated.", "The remaining notes are on the crystal's structure and ground state.", "The gap in r²SCAN is typically 20 to 30% too narrow, by our tests."], "caution": "Some of these results are doubtful; see the notes after them.", "values": {"net_doping_per_cm3": [1e+18, 1e+19, 1e+20, 1e+21], "seebeck_coefficient_microvolt_per_K": {"300 K": [752, 554, 357, 170], "600 K": [828, 630, 431, 236], "900 K": [865, 667, 468, 271]}, "seebeck_coefficient_with_scattering_by_density_of_states_microvolt_per_K": {"300 K": [688, 490, 294, 113], "600 K": [790, 592, 394, 205], "900 K": [851, 653, 455, 263]}, "conductivity_over_relaxation_time_1e18_per_ohm_m_s": {"300 K": [0.028, 0.28, 2.8, 26], "600 K": [0.02, 0.2, 2.0, 19], "900 K": [0.016, 0.16, 1.6, 15]}, "fermi_level_below_the_valence_band_top_eV": {"300 K": [-0.16, -0.1, -0.04, 0.03], "600 K": [-0.39, -0.27, -0.15, -0.02], "900 K": [-0.63, -0.45, -0.27, -0.09]}, "conductivity_mass_in_electron_masses": {"300 K": [1.0, 1.0, 1.0, 1.1], "600 K": [1.4, 1.4, 1.4, 1.5], "900 K": [1.7, 1.8, 1.8, 1.8]}, "seebeck_mass_in_electron_masses": {"300 K": [7.4, 7.4, 7.4, 7.4], "600 K": [6.7, 6.7, 6.6, 6.5], "900 K": [5.9, 5.9, 5.9, 5.8]}, "highest_power_factor_over_relaxation_time_1e10_W_per_m_K2_s": {"300 K": 74, "600 K": 100, "900 K": 110}, "doping_at_that_power_factor_per_cm3": {"300 K": 1e+21, "600 K": 1e+21, "900 K": 1e+21}, "seebeck_coefficient_at_that_power_factor_microvolt_per_K": {"300 K": 170, "600 K": 236, "900 K": 271}, "gap_of_these_bands_eV": 3.41}, "structure": {"origin_choice": 2, "cell": {"a": 8.215}, "sites": [["Ge", "8a", 0.125, 0.125, 0.125], ["Ge", "16d", 0.5, 0.5, 0.5], ["N", "32e", 0.2581, 0.2581, 0.2581]], "relaxed_in": "r²SCAN", "starting_structure": "a calculated one from the Materials Project"}, "ground_state": {"method": "r²SCAN", "program": "dft", "energy_above_hull_meV_per_atom": 108, "magnetic_order": "none"}, "notes_on_the_results": {"notes": ["The bands are r²SCAN's, corrected by a fit to HSE06's own levels at 46 k-points. Near the edges the fit misses a point that is left out of it by about 17 meV, on average.", "The bands have a gap of 3.41 eV, against a gap of 2.66 eV in r²SCAN with spin–orbit coupling.", "Within 0.3 eV of their top, the valence bands have maxima at a point near k = (0.54, 0.54, 0) (12 valleys) and at Γ (one valley, shared by 3 bands, 0.05 eV lower). Here k is in the reciprocal axes of the conventional cell. Near the conduction band's bottom the fit misses one of HSE06's own levels by 45 meV. Valleys with a barrier of under 15 meV between them count as one.", "The highest power factor is sought among the dopings of 10¹⁷ to 10²¹ per cm³ that give the coefficient the carriers' own sign, and leave the Fermi level within 0.5 eV of the gap. At 300, 600 and 900 K it is still rising at one of those limits.", "The remaining notes are on the crystal's structure and ground state.", "The crystal lies 108 meV per atom above another structure of this formula, one from the Materials Project in space group P31c."], "on_the_method": {"known_error": "In our only tests with gaps over 1 eV in r²SCAN, on three oxides and TiCoSb, whose gaps reach 2.2 eV, it fell short of all 14 measured coefficients, typically by a third."}}, "run_times": {"this_property": ["r²SCAN+SOC single point with band energies, 4 runs (14 atoms, 4×4×4 k-mesh): from 7 s (bands at 20 k-points) to 22 s (bands at 100 k-points) on 16 vCPUs (AMD EPYC), summing to 58 s.", "r²SCAN+SOC single point with band energies, 2 runs (14 atoms, 4×4×4 k-mesh, bands at 4 k-points): 12 to 13 s each on 4 vCPUs (AMD EPYC).", "Gaussian-process model of a hybrid's correction to the bands, 4 runs: 1 to 2 s each on 4 vCPUs (Intel Xeon), summing to 7 s.", "HSE06+SOC single point with band energies, 3 runs (14 atoms, 3×3×3 k-mesh, light settings): from 65 s to 78 s (both of those: bands at 12 k-points) on 16 vCPUs (AMD EPYC), summing to 3.6 min.", "BoltzTraP2, band interpolation and Boltzmann transport (14 atoms, 13 bands, 208 irreducible k-points): 8 s on 4 vCPUs (AMD EPYC).", "BoltzTraP2, band interpolation and search for valleys (14 atoms, 13 bands, 208 irreducible k-points): 6 s on 4 vCPUs (Intel Xeon).", "Together these used 77 vCPU-minutes."]}}